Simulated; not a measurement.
{"formula": "Ho6RhBi2", "space_group": "P-62m", "property": "Bader charges", "method": {"name": "r²SCAN+rVV10, with Bader's analysis of the density", "program": "our DFT code", "known_error": "In our tests on ten compounds of lanthanides with 4f in the core, our DFT code's charge on the lanthanide was 0.03 to 0.08 e higher than VASP's, and no other element's differed by more."}, "notes": ["Sites are numbered by element in the order of the structure's list, and are given only where an element's atoms differ by 0.05 e or more.", "A Bader charge is not an oxidation state: in a salt it's usually smaller, and in an alloy it also counts how the atoms share the space.", "Our own script averages the atoms' charges, and gives any maximum of the density on a bond between two like atoms of a non-metal or metalloid to those atoms.", "Electrons between the atoms, as in an electride, count as an atom's unless the density has a maximum there.", "The values leave out spin–orbit coupling.", "The remaining notes are on the crystal's structure and ground state.", "Ho is calculated as trivalent, with its 4f electrons held in the core, so their moment and levels are left out. Its PAW file is pslibrary's, regenerated with an added f projector that was set by agreement with VASP.", "The ground state's values with spin–orbit coupling are our DFT code's without it, plus the changes that VASP finds in r²SCAN, since our DFT code can't add it with our PAW files that hold 4f electrons in the core.", "r²SCAN+rVV10 can give a metal moments that are too large, or that the real one lacks, and can choose the wrong order."], "values": {"mean_charges_e": {"Ho": 1.13, "Rh": -2.9, "Bi": -1.96}, "charges_of_unlike_sites_e": {"Ho1": 1.18, "Ho2": 1.09}, "mean_basin_volumes_Å3": {"Ho": 21.1, "Rh": 35.0, "Bi": 40.8}}, "structure": {"cell": {"a": 8.279, "c": 4.094}, "sites": [["Ho", "3f", 0.3956, 0, 0], ["Ho", "3g", 0.7622, 0, 0.5], ["Rh", "1a", 0, 0, 0], ["Bi", "2d", "1/3", "2/3", 0.5]], "relaxed_in": "r²SCAN+rVV10", "starting_structure": "a calculated one from the Materials Project"}, "ground_state": {"method": "r²SCAN+rVV10", "program": "our DFT code", "energy_above_hull_meV_per_atom": 10, "magnetic_order_without_4f_moments": "ferromagnetic"}, "notes_on_the_results": {"notes": ["The remaining notes are on the crystal's structure and ground state.", "Its lanthanide's own metal may have a lower magnetic order or stacking than we have counted, which could raise the energy above the hull slightly."]}, "run_times": {"this_property": ["Our DFT code, r²SCAN+rVV10 single point with Bader charges, 2 runs (9 atoms, 432 k-points, spin-polarised): 47 s to 1.7 min each on 16 vCPUs (AMD EPYC)."]}}